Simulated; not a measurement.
{"formula": "La2YMg6", "space_group": "P6/mmm", "property": "orbital make-up of the electronic states", "method": {"name": "r²SCAN, with Löwdin's projections of the states", "program": "our DFT code", "known_error": "In our tests on 61 crystals, our DFT code and VASP agreed within 0.05 eV on a centre and 1 point on a share nine times in ten, but another choice of orbitals often changes a share by 10 to 60% of itself, and typically moves a centre by 0.1 eV, or by 0.3 for an early metal's d and 0.7 for a metal's p."}, "notes": ["Our DFT code projects the states on free atoms' orbitals, made orthogonal by Löwdin's method, and our own script averages over energy, so counts and shares are approximate.", "A shell's centre is the mean energy of the middle 80% of its filled states, over all its element's atoms, and its marks are the means around their 10% and 90% points. Its count includes its share of the bonds, so a formally empty shell has one too.", "Energies are from the Fermi level, and states are counted down to −12 eV, or −17 for La 5d and Y 4d. A shell may have gaps between its marks, so its centre is a mean and needn't be a level. Weight in a distant band can pull a mark far out, and the centre too.", "Densities of states are of both spins, and are converged to about 5%, except beside narrow peaks and in dips. Those at the Fermi level are averaged over about 0.1 eV, so beside a steep edge they take in its tail.", "The rest of the states lies in shells that aren't named, such as most elements' outer s, or in no orbital, as between the atoms. Most metals' empty p shells aren't projected on, so their neighbours' counts and shares take in part of that weight.", "The d shells of La and Y are wide enough to take in part of the neighbours' states, so their weight in the filled states and at the Fermi level can be too high.", "The f shell of La is empty in the free atom, so its count is mixed in from other states, and its weight in the filled states and at the Fermi level depends much on the projection."], "values": {"filled_shells": {"La 5d": {"electrons_per_atom": 3.0, "centre_eV": -1.3, "lower_mark_eV": -3.1, "upper_mark_eV": -0.3}, "La 4f": {"electrons_per_atom": 0.1, "centre_eV": -0.68, "lower_mark_eV": -2.0, "upper_mark_eV": -0.1}, "Y 4d": {"electrons_per_atom": 2.6, "centre_eV": -1.22, "lower_mark_eV": -3.0, "upper_mark_eV": -0.2}}, "states_at_the_fermi_level_per_eV_per_atom": 0.79, "mean_states_per_eV_per_atom_in_ranges_from_the_fermi_level": {"−1.5 to 0 eV": 0.72, "−0.3 to 0 eV": 0.75, "0 to 0.3 eV": 0.86, "0 to 1.5 eV": 0.87}, "shares_at_the_fermi_level_percent": {"La 5d": 39, "Y 4d": 21, "La 4f": 4, "the rest": 36}, "states_at_the_fermi_level_per_eV_per_atom_of_its_element": {"La 5d": 1.38, "La 4f": 0.14, "Y 4d": 1.51}}, "structure": {"cell": {"a": 9.245, "c": 3.375}, "sites": [["La", "2c", "1/3", "2/3", 0], ["Y", "1a", 0, 0, 0], ["Mg", "6k", 0.3276, 0, 0.5]], "relaxed_in": "r²SCAN", "starting_structure": "a calculated one from the Alexandria database"}, "ground_state": {"method": "r²SCAN", "program": "our DFT code", "energy_above_hull_meV_per_atom": 41, "magnetic_order": "none"}, "notes_on_the_results": {"notes": ["Within 1.5 eV of the Fermi level the density of states, per eV and atom and averaged over about 0.1 eV, is highest (1.49) at the upper end of that range. Within 1.5 eV of the Fermi level it is lowest (0.43) at −1.25 eV."]}, "run_times": {"this_property": ["Our DFT code, r²SCAN single point with density of states (9 atoms, 275 k-points, 1,216-point k-mesh for the density of states): 13 s on 16 vCPUs (AMD EPYC)."]}}